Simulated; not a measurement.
{"formula": "WRhPt3", "space_group": "C2/c", "property": "Bader charges", "method": {"name": "r²SCAN, with Bader's analysis of the density", "program": "our DFT code", "known_error": "In our tests on over 100 crystals, our DFT code's and VASP's mean charges of an element differed by 0.01 e in the median, and by about 0.3 e at most, in perchlorates, where our DFT code's match a calculation with all the electrons."}, "notes": ["Sites are numbered by element in the order of the structure's list, and are given only where an element's atoms differ by 0.05 e or more.", "A Bader charge is not an oxidation state: in a salt it's usually smaller, and in an alloy it also counts how the atoms share the space.", "Our own script averages the atoms' charges, and gives any maximum of the density on a bond between two like atoms of a non-metal or metalloid to those atoms.", "Electrons between the atoms, as in an electride, count as an atom's unless the density has a maximum there.", "The values leave out spin–orbit coupling."], "structure": {"cell": {"a": 4.793, "b": 13.86, "c": 4.782, "beta": 109.96}, "sites": [["W", "4e", 0, 0.1494, 0.25], ["Rh", "4e", 0, 0.344, 0.25], ["Pt", "4e", 0, 0.5544, 0.25], ["Pt", "4e", 0, 0.7507, 0.25], ["Pt", "4e", 0, 0.9481, 0.25]], "relaxed_in": "r²SCAN", "starting_structure": "a calculated one from the Alexandria database"}, "values": {"mean_charges_e": {"W": 1.35, "Rh": -0.06, "Pt": -0.43}, "charges_of_unlike_sites_e": {"Pt1": -0.32, "Pt2": -0.54, "Pt3": -0.43}, "mean_basin_volumes_Å3": {"W": 12.7, "Rh": 13.9, "Pt": 16.0}}, "ground_state": {"method": "r²SCAN", "program": "our DFT code", "energy_above_hull_meV_per_atom": 34, "magnetic_order": "none"}, "run_times": {"this_property": ["Our DFT code, r²SCAN single point with Bader charges (10 atoms, 675 k-points): 27 s on 16 vCPUs (Intel Xeon)."]}}